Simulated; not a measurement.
{"formula": "AlCrTe4", "space_group": "P2/m", "property": "magnetic ground state among collinear orders", "method": {"name": "r²SCAN+rVV10", "program": "dft", "known_error": "On metals of V to Ni other than oxides and halides in our tests, it told rightly whether a magnet has a net moment or is an antiferromagnet in 82 of 96, made strong magnets' net moments 14% too large on average, and gave moments to 13 of 22 that have no magnetic order. Its competing phases and elements may have used any of our builds. Put on one zero, their energies agreed within 0.13 meV per atom in nine of ten, but about one magnetic run in fifty ended in another state."}, "notes": ["The moments are spins alone, and a site's is that within a sphere whose radius is about 0.4 of its atom's shortest bond.", "A label such as Te1 counts that element's sites, in the structure's order.", "The values with spin–orbit coupling rest on a further run, with no atom moved and the spins started along c. All the others leave it out.", "Plain r²SCAN's moments in the antiferromagnetic metals that we tested were about right where the measured ones are large, but 1 to 2 μB too high where those are about 2 μB or less. Plain r²SCAN also gives moments, small or large, to many metals that have no magnetic order."], "caution": "Some of these results are doubtful; see the notes after them.", "structure": {"cell": {"a": 6.608, "b": 3.807, "c": 6.874, "beta": 109.87}, "sites": [["Al", "1a", 0, 0, 0], ["Cr", "1f", 0, 0.5, 0.5], ["Te", "2m", 0.2474, 0, 0.748], ["Te", "2n", 0.2552, 0.5, 0.2666]], "relaxed_in": "r²SCAN+rVV10", "starting_structure": "a calculated one from the Alexandria database"}, "values": {"magnetic_order": "antiferromagnetic", "kind_of_order_is_decided_in_this_method": true, "net_moment_μB_per_formula_unit": 0.0, "site_moments_μB": {"Cr": [2.98, -2.98], "Te1": [0.12, -0.12], "Te2": [0.08, -0.08]}, "with_spin_orbit": {"sizes_of_spin_moments_μB": {"Cr": 2.99}}, "without_it_on_the_same_k_points": {"sizes_of_spin_moments_μB": {"Cr": 2.98}}, "list_of_orders": [{"order": "the ground state's order (spins opposed in none of the Cr–Cr pairs at 3.82 Å, all at 6.67 Å and all at 6.87 Å)", "energy_meV_per_magnetic_atom": -11.2}, {"order": "spins opposed in none of the Cr–Cr pairs at 3.82 Å, none at 6.67 Å and all at 6.87 Å", "energy_meV_per_magnetic_atom": -0.2}, {"order": "parallel spins", "energy_meV_per_magnetic_atom": 0}, {"order": "spins opposed in none of the Cr–Cr pairs at 3.82 Å, all at 6.67 Å and none at 6.87 Å", "energy_meV_per_magnetic_atom": 11.4}, {"order": "spins opposed in all of the Cr–Cr pairs at 3.82 Å, none at 6.67 Å and none at 6.87 Å", "energy_meV_per_magnetic_atom": 38}]}, "ground_state": {"method": "r²SCAN+rVV10", "program": "dft", "energy_above_hull_meV_per_atom": 106}, "notes_on_the_results": {"notes": ["By their coarse meshes of k-points, the list's energies can be several meV off.", "Started from a learned potential's guess instead, DFT relaxes the crystal into another form, with space group P2/m and 27.56 Å³ per atom, which is 14 meV per atom lower, and which the energy above the hull doesn't count. That form is antiferromagnetic, with moments of up to 3.00 μB within atomic spheres.", "Spins are parallel out to 3.81 Å, and opposed in all of the Cr–Cr pairs at 6.61 Å and in all at 6.87 Å. The spins form alternating (1 0 −1) layers, 5.5 Å apart.", "This is the lowest state found from nine collinear starts. The list's distances and energies, per Cr, are from rougher runs with fewer k-points, on the structure relaxed from parallel spins. With the two compared states relaxed and with the full k-points, this state lies 5.5 meV per Cr below parallel spins. The list leaves out further states, from +50 up."]}}